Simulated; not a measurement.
{"formula": "V2O3(SeO3)2", "space_group": "P2_1/c", "property": "point defect", "of": {"defect": "Si on V's site", "site": ["V", "4e", 0.0385, 0.1688, 0.4253]}, "method": {"name": "DD-RSH-CAM supercell at one k-point, with the atoms held where r²SCAN+rVV10 left them after a search in PBEsol, and corrected for its size", "program": "VASP 6.6.1, with our DFT code for the band gap and the permittivities, and pydefect 0.10.1 for the correction", "known_error": "Four deep acceptors' levels were 0.4 to 1.2 eV deeper than measured."}, "notes": ["Charges from +1 to −1 were calculated, in a supercell of 104 atoms whose images lie 9.9 Å apart. There, at one mean-value k-point, away from Γ, VASP relaxed twelve defect structures with PBEsol, and then, with r²SCAN+rVV10, the best at each charge that the defect held. A relaxation stops, often at its first step in the second functional, once it is predicted to gain under 4 meV more in the first or 8 meV in the second, and that gain is counted. One that runs out of steps may have up to 50 meV left. The size correction (after Kumagai and Oba) uses a static permittivity of 5 to 26 by axis. Of two sites it is on the one that is lowest at a charge of −1, by 0.26 eV in PBEsol. Its other charges were started only there, and on another site its levels may differ.", "VASP then ran DD-RSH-CAM on three of the defect's structures and on the perfect cell, with the atoms held. Those are the states that were stable in r²SCAN or might become so, and the hybrid hasn't tested any other charge. The valence-band top is the perfect cell's highest level, moved by r²SCAN's step from its k-point to the true top, and the gap of 4.7 eV is DD-RSH-CAM's by our DFT code. DD-RSH-CAM's share of exact exchange falls from 100% at short range to 23% at long range, which is the inverse of the crystal's electronic permittivity, and is half way between at 0.4 Å. Where a band edge is made of d levels whose shell isn't full, DD-RSH-CAM's gap can be far too wide: by 1 to 3 eV in the monoxides from MnO to NiO (Liu et al., 2020, J. Phys.: Condens. Matter 32, 015502). In our tests it is 0.7 eV too wide in TiO₂, whose shell is empty, and in LiCoO₂, whose cobalt has no moment, it is 6.5 eV where HSE06 gives 4.2.", "This Si has no valence electron left to give once the defect's charge is −1, so at +1 the further holes are on the host's atoms. Only the nearest neighbours are listed, so longer bonds may be left out.", "The remaining notes are on the crystal's structure and ground state.", "In our tests on thirteen oxides of pentavalent V, the gap in r²SCAN was from 13% narrower than the measured one to 30% wider, and more often wider."], "caution": "Some of these results are doubtful; see the notes after them.", "structure": {"cell": {"a": 7.046, "b": 7.008, "c": 13.91, "beta": 101.2}, "sites": [["V", "4e", 0.0385, 0.1688, 0.4253], ["V", "4e", 0.388, 0.1286, 0.6313], ["Se", "4e", 0.0435, 0.72, 0.3581], ["Se", "4e", 0.4016, 0.6787, 0.6266], ["O", "4e", 0.0643, 0.537, 0.8412], ["O", "4e", 0.0918, 0.6967, 0.4829], ["O", "4e", 0.1708, 0.1707, 0.8932], ["O", "4e", 0.1864, 0.0618, 0.5305], ["O", "4e", 0.2023, 0.7355, 0.1656], ["O", "4e", 0.2025, 0.1924, 0.1654], ["O", "4e", 0.4672, 0.0974, 0.766], ["O", "4e", 0.4717, 0.7281, 0.4073], ["O", "4e", 0.4924, 0.1029, 0.3867]], "relaxed_in": "r²SCAN+rVV10", "starting_structure": "a calculated one from the Materials Project"}, "values": {"host_band_gap_eV": 4.66, "stable_charges": [1, 0, -1], "transition_levels": [{"charges": "+1/0", "above_valence_band_eV": 1.84, "below_conduction_band_eV": 2.82}, {"charges": "0/-1", "above_valence_band_eV": 2.59, "below_conduction_band_eV": 2.07}]}, "ground_state": {"method": "r²SCAN+rVV10", "program": "our DFT code", "energy_above_hull_meV_per_atom": 0, "magnetic_order": "none"}, "notes_on_the_results": {"notes": ["As the Fermi level rises through the gap, the defect's charge goes from +1 to 0, then −1. (+1/0) lies 1.84 eV above the valence-band top and 2.82 eV below the conduction-band bottom. (0/−1) lies 2.59 eV above the valence-band top and 2.07 eV below the conduction-band bottom.", "Counting from the valence-band top, the study from r²SCAN+rVV10's energies, in HSE06's gap of 3.3 eV, has (+1/−1) at 1.29 eV. That puts (+1/−1) 2.01 eV below HSE06's conduction-band bottom.", "At a charge of −1, it has 6 O at 1.74 to 1.91 Å, where V had 4 O at 1.58 to 1.95 Å, and lies 0.5 Å off the site, and one Se atom has moved 0.8 Å towards the defect's site. At a charge of 0, with one unpaired electron and 91% of the atoms' spin on two O and one V, it has 6 O at 1.74 to 1.89 Å, where V had 5 O at 1.58 to 1.97 Å, and lies 0.4 Å off the site, and one Se atom has moved 0.9 Å towards the defect's site. At a charge of +1, it has 6 O at 1.66 to 1.92 Å, where V had 5 O at 1.58 to 1.97 Å, and lies 0.5 Å off the site, and one O atom has moved 1.1 Å off its site, and two O have formed a bond of 1.50 Å.", "At a charge of 0, DD-RSH-CAM leaves a force of 3.3 eV/Å, net of any in the perfect cell, on an atom, so that state might gain up to some tenths of an eV by relaxing.", "The remaining notes are on the crystal's structure and ground state.", "Learned potentials relaxed some other structures of this formula and put them higher, and DFT didn't calculate them, so one may still be lower."]}, "run_times": {"this_property": ["Our DFT code, r²SCAN DFPT permittivity and Born charges with their ground state (52 atoms, 24 k-points, further k-points of its own for the field's response): 44 s on 16 vCPUs (AMD EPYC).", "Our DFT code, RPA@r²SCAN dielectric matrix at one q-point with its ground state (52 atoms, 2 k-points, 2,811 empty bands, 100 eV screening cutoff): 4.7 min on 16 vCPUs (AMD EPYC).", "Our DFT code, DD-RSH-CAM single point (52 atoms, 18 k-points): 8.1 min on 32 vCPUs (AMD EPYC).", "Our DFT code, r²SCAN single point, 2 runs (52 atoms): 10 s (18 k-points) and 24 s (72 k-points) on 16 vCPUs (AMD EPYC).", "Our DFT code, r²SCAN single point with band energies, 3 runs (52 atoms): from 13 s (18 k-points, bands at 5 k-points) to 37 s (18 k-points, bands at 66 k-points) on 16 vCPUs (AMD EPYC), summing to 64 s.", "Our DFT code, HSE06 single point (52 atoms, 18 k-points): 4.8 min on 32 vCPUs (AMD EPYC).", "Our DFT code, r²SCAN DFPT Γ-point phonons, permittivity and Born charges with their ground state (52 atoms, 24 k-points, further k-points of its own for the field's response): 5.8 min on 16 vCPUs (AMD EPYC).", "pydefect, finite-size charge corrections, 13 runs: 2 to 4 s each on 4 vCPUs (AMD EPYC), summing to 36 s.", "Its runs, timed or not, include those on the perfect crystal, and the semilocal search for the defect's structures."]}}